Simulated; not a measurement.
{"material": "amorphous Si₅₆Zr₂₃Sr₁₆Mg₅ oxynitride with 54% N", "nominal_atomic_percent": {"Mg": 2.08, "N": 31.59, "O": 26.91, "Si": 23.24, "Sr": 6.64, "Zr": 9.55}, "how_its_cells_were_made": "The learned potential PET-MAD-S 1.6 cooled 6 melts of about 101 atoms (starting temperature 3900 to 4300 K) at 85 to 95 K/ps, with its pressure corrected to DFT's, to 45% of their starting temperature, and then to 300 K in a few ps. VASP, in r²SCAN+rVV10 without spin, then relaxed each glass's atoms and volume at 0 K. Springs kept the hot anions from pairing. So fast a quench leaves more disorder than a real glass has, and the composition may really crystallise or unmix.", "cell": "Number 4 of 6. One cell's values scatter about the glass's.", "atoms_in_the_cell": {"Mg": 2, "N": 32, "O": 27, "Si": 23, "Sr": 7, "Zr": 10}, "structure": {"method": "A learned potential's quench, last relaxed in r²SCAN+rVV10 by our DFT code.", "cubic_cell_side_angstrom": 10.952, "positions_angstrom": {"Mg": [[0.25, 8.86, 1.26], [0.3, 2.41, 3.8]], "N": [[1.86, 4.6, 0.06], [8.55, 0.25, 10.44], [10.62, 3.84, 7.54], [1.17, 5.26, 2.94], [2.33, 0.45, 8.65], [10.75, 0.77, 7.46], [8.1, 0.63, 4.67], [3.74, 10.01, 10.21], [3.93, 1.94, 2.6], [9.25, 8.72, 7.23], [1.23, 6.21, 9.04], [7.87, 3.35, 5.26], [4.21, 9.64, 7.25], [3.25, 4.64, 7.86], [10.09, 5.37, 4.98], [4.96, 9.29, 1.55], [6.53, 1.79, 3.1], [0.54, 7.67, 3.9], [1.23, 6.0, 6.28], [8.73, 8.06, 4.4], [9.37, 2.78, 2.97], [3.97, 5.16, 5.12], [7.81, 4.36, 1.13], [5.57, 0.99, 0.37], [1.29, 9.18, 7.19], [8.34, 1.87, 7.82], [9.02, 8.39, 0.2], [6.62, 3.31, 9.52], [9.35, 5.96, 2.49], [10.44, 10.04, 5.13], [6.9, 7.36, 2.31], [5.26, 0.73, 8.3]], "O": [[9.43, 5.83, 9.95], [5.27, 3.31, 6.72], [5.31, 0.6, 5.41], [7.59, 9.95, 1.77], [2.25, 1.04, 0.5], [1.05, 3.35, 5.26], [3.72, 6.8, 2.76], [1.35, 2.79, 2.04], [2.04, 9.37, 2.25], [5.72, 5.77, 7.32], [1.56, 0.83, 3.3], [5.37, 3.55, 0.99], [8.21, 5.35, 6.87], [1.29, 7.34, 0.56], [7.41, 5.8, 4.41], [3.55, 6.8, 10.68], [3.22, 7.29, 7.5], [10.5, 4.13, 0.98], [2.06, 0.3, 5.82], [0.81, 10.02, 10.61], [10.41, 2.52, 9.64], [10.46, 10.27, 2.35], [6.3, 9.76, 3.85], [6.47, 9.54, 10.34], [6.41, 5.83, 10.6], [2.89, 8.45, 5.1], [6.94, 10.06, 6.82]], "Si": [[2.03, 6.23, 10.54], [4.51, 4.82, 6.72], [1.13, 4.34, 1.55], [2.43, 1.53, 2.09], [9.18, 4.18, 2.0], [1.28, 10.93, 7.23], [10.06, 2.24, 8.03], [8.05, 2.28, 3.97], [0.31, 4.54, 6.09], [2.15, 10.81, 10.3], [8.12, 6.9, 3.38], [5.37, 1.99, 1.74], [6.37, 8.97, 2.38], [2.85, 8.69, 6.73], [8.49, 4.89, 5.33], [6.43, 0.43, 4.21], [5.18, 10.31, 0.22], [2.21, 5.94, 7.68], [8.05, 9.76, 0.13], [3.9, 10.69, 8.6], [5.51, 10.76, 6.86], [6.59, 4.2, 10.95], [10.79, 6.17, 3.5]], "Sr": [[10.39, 1.23, 0.7], [7.11, 7.63, 6.34], [10.64, 8.26, 9.23], [5.15, 7.35, 9.12], [3.36, 2.35, 5.21], [5.45, 5.1, 3.02], [3.84, 2.96, 9.6]], "Zr": [[10.52, 7.94, 5.87], [10.86, 4.55, 9.6], [9.05, 10.7, 6.69], [7.13, 3.67, 7.41], [7.09, 1.24, 9.47], [3.26, 8.09, 1.4], [9.05, 9.94, 3.62], [1.35, 9.85, 4.14], [2.54, 6.38, 4.39], [8.21, 6.53, 0.45]]}}, "density": {"method": "The volume that VASP's r²SCAN+rVV10 gave after the learned potential's quench.", "known_error": "It was 4% from the measured density (root mean square) in 45 oxide glasses and dense films.", "g_per_cm3": 3.92}, "thermal_conductivity": {"method": "Calculated by the harmonic theory of Allen and Feldman, in r²SCAN+rVV10 without spin, by our plane-wave PAW DFT code. That relaxed the cell's atoms again at its volume, to 0.003 eV/Å, and found its force constants by perturbation theory, at 500 eV and Γ. They were interpolated to 4×4×4 wavevectors, with the long-ranged forces of the Born charges. A mode's diffusivity sums its couplings to the others by the heat flux, and we gave that sum's delta function a Gaussian's standard deviation of 1.4 meV, which is four spacings of the lower half of the modes. The modes have Bose–Einstein statistics, and the structure is frozen at every temperature. Anharmonicity, the long free paths of sound waves, any electrons' heat and a film's interfaces are left out.", "known_error": "It usually reads low, and it failed its check on films. For about 55 bulk oxide glasses at room temperature, it gave a median 0.8 of the measured value, and 0.65 to 1.1 for eight in ten. About a quarter of those were measured as diffusivities, which we multiplied by our own heat capacities. For 19 oxide and nitride films the median was 0.8 too, but that range was 0.5 to 1.6, and it predicted the changes between one laboratory's films no better than assuming none. In–Zn and In–Ga–Zn oxides read 0.45 to 0.75, and no oxide of Hf or Zr could be checked. Other temperatures are nearly unchecked, and the cold values can be much lower still, as Si₃N₄'s was at 100 K.", "at_300_k_w_per_m_k": 0.842, "along_x_y_and_z_at_300_k_w_per_m_k": [0.866, 0.804, 0.855], "by_temperature_w_per_m_k": {"100 K": 0.395, "150 K": 0.563, "200 K": 0.685, "250 K": 0.774, "300 K": 0.842, "400 K": 0.931, "500 K": 0.985, "600 K": 1.02}}, "dielectric_response": {"method": "Perturbation theory in r²SCAN+rVV10 by our DFT code, on a shifted 2×2×2 mesh, with the ions' part from the harmonic modes at Γ. One soft mode can dominate that part in a cell.", "known_error": "These weren't themselves checked against measurements. In 356 oxide cells both constants were a median 2% above those of a method in VASP, whose static constant erred by about 25% against measured oxides. That one was 1.6 to 1.8 times too high for five of nine films with much La or Zr, and only 0.4 to 0.6 of the four highest measured constants, those of Nb₂O₅, SrTa₂O₆, LaLuO₃ and a bismuth borate.", "electronic_dielectric_constant": 4.06, "static_dielectric_constant": 12.8, "mean_born_charges_e": {"Mg": 2.16, "N": -2.57, "O": -2.16, "Si": 3.2, "Sr": 2.62, "Zr": 4.42}}, "run_times": ["r²SCAN+rVV10 relaxation, perturbation theory with a field and Allen–Feldman sums in our DFT code (101 atoms): 511 s on 16 vCPUs (Intel Xeon)."]}